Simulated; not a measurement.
{"title": "On amorphous HfOF₂, one Hf atom takes 4 CH₃ in exchange for the surface's halide", "sort": "ligand exchange", "process": "A model of a step in thermal atomic layer etching. Materials and reagents are varied systematically, so this pair needn't be a known or workable etch.", "surface": "amorphous HfOF₂. The reacting atom is one of the top Hf atoms, chosen for its bonds to F. As prepared it has 6 F as neighbours, of which 1 F is terminal. But the starting surface here is a rebuilt form that a search found, 0.24 eV below the prepared one in r²SCAN+rVV10, in which the Hf atom has moved 2.1 Å and has 6 F and 1 O as neighbours.", "notation": "Each energy is that of its equation's right side less the left, so it's negative where energy is released. What isn't in square brackets is a gas.", "series": [{"series": "On fluorides and fluorinated surfaces, a metal atom takes 4 CH₃ in exchange for the surface's halide", "what_changes": "the surface", "here": "amorphous HfOF₂"}, {"series": "On amorphous HfOF₂, one Hf atom takes 4 of an anionic ligand in exchange for the surface's halide", "what_changes": "the ligand", "here": "CH₃"}, {"series": "On amorphous HfOF₂, one Hf atom takes one CH₃ after another", "what_changes": "their number", "here": 4}, {"series": "On fluorides and fluorinated surfaces, a metal atom takes as many CH₃ as its valence", "what_changes": "the surface", "here": "amorphous HfOF₂"}], "method": {"slab": "The slab is the lowest of 16 melts that were quenched within about 25 ps by the learned potential PET-MAD with D3(BJ). Both its sides were relaxed in r²SCAN+rVV10 before its lowest atoms were held. For this record DFT relaxed all but the 36 held atoms of the slab's 104 (Hf₂₆O₂₆F₅₂), in a periodic cell of 11.80 by 11.80 Å at 90° (1.39 nm²) that is 32.5 Å high.", "dft": "Plane-wave PAW DFT in our DFT code, with a cutoff of 570 eV (around which the plane waves fade out), the Γ point alone, Gaussian smearing of 0.02 eV and a dipole correction. Each gas is one molecule in a box, at the same cutoff. Structures were converged on r²SCAN+rVV10's own forces, to 0.03 eV/Å unless a doubt says otherwise, by our optimiser, in which a learned potential only chooses the next point. Each energy is then a single point with a search for lower electronic states, magnetic ones included. The values in HSE06-D3(BJ), rev-vdW-DF2, RPBE and ωB97M-V are such single points on r²SCAN+rVV10's structures, and not those methods' own minima or saddles. RPBE has no dispersion term, so can put a state that dispersion binds, as it does a large adsorbed molecule, far too high.", "search": "Each changed surface was searched with the potential PET-MAD-S 1.6, learned from r²SCAN without spin, with D3(BJ) added, in 432 to 624 relaxations from random starts, short hot dynamics, ligands placed anew and hops of anions. Only forms in which every ligand is whole and bonded to the reacting atom, and no other metal atom has moved by over 1.6 Å, were counted. Those counts include a deeper search, from new starts and with more moves of anions, for the surface with 3 CH₃ on its Hf atom and 3 F fewer, the surface with 4 CH₃ on its Hf atom and 4 F fewer and the surface without its Hf atom and 4 F. The vacancy was also searched without the limit on moves, which gained 0.1 eV at most. More starts were then made from these states' forms and their relatives' (with other ligands, or more or fewer, on this slab or a like one), and most were first relaxed and ranked with a second learned potential. Such a start led DFT to the given form of [the starting surface] and [the surface with 3 CH₃ on its Hf atom and 3 F fewer]. This record's counts and times leave out that ranking, and the starts that weren't kept. Molecules' shapes and spins were searched with the learned potential OrbMol-v2. DFT relaxed the lowest one or few of each, and its own lowest is given. A lower form may exist."}, "known_errors": ["This sort missed our check against the temperatures at which chlorosilanes and TiCl₄ begin to etch fluoride powders, which tests only an order. Over 17 cases, the energy of an atom's whole removal from one flat face in r²SCAN+rVV10 put 28 of 38 like pairs (74%) in the measured order, where the mark was 75% and chance gives 50%. Those cases rest on seven slabs, and no other ligand or sort of surface was tested.", "A search with twice the effort and another seed led DFT to a form of one of the changed surfaces over 0.1 eV lower in 11 of 46 repeated cases (by up to 1.33 eV). Those repeats were made without any deeper search. On halides, slabs with 1.5 to 2.1 times the atoms changed 12 cases' energies by 0.076 eV on average (2.1% of their mean size), and by at most 0.22. VASP, on the same structures and where it found the same total moments, changed 26 cases' energies by 0.035 eV on average (1.3% of their mean size), and by at most 0.18. A finer k-mesh changed 24 cases' energies by 0.007 eV on average (0.2% of their mean size), and by at most 0.08.", "With two or more ligands on the atom, one search alone can miss a far lower form. ", "Molecules and crystals passed our check of the changes between like cases, against measured or tabulated enthalpies, which include the vibrations that these energies lack. r²SCAN+rVV10's mean errors, with their shares of the enthalpies' mean size, were 0.17 eV (5%) for 19 sublimations of halides, 0.10 eV (9%) for 13 gaseous dimers and adducts, 0.31 eV (33%) for 9 gas reactions that each exchange two to four F for Cl (half of it from InF₃ alone) and 0.33 eV (35%) for 4 reactions that form gaseous acetylacetonates. In the first two groups its values mostly lie above the enthalpies. On r²SCAN+rVV10's structures the four shares were 4, 8, 50 and 52% in HSE06-D3(BJ); 11, 10, 39 and 46% in rev-vdW-DF2; 43, 42, 41 and 53% in RPBE; 4, 5, 35 and 24% in ωB97M-V.", "Energies are electronic ones, extrapolated to no smearing, with no zero-point, thermal or entropy terms and no spin–orbit coupling. They hold for this slab and coverage, and the slab's size wasn't varied for this case.", "These are differences between minima. No barrier was calculated, nor any decomposition of the ligands, and each gas is the one written molecule, though some would condense or form larger ones."], "doubts": ["An amorphous surface has many unlike sites, and this is one site of one small model."], "values": [{"quantity": "energy to take up the last ligand from its acid", "definition": "[the surface with 3 CH₃ on its Hf atom and 3 F fewer] + CH₄ → [the surface with 4 CH₃ on its Hf atom and 4 F fewer] + HF", "eV": {"r²SCAN+rVV10": 2.98, "HSE06-D3(BJ)": 2.77, "rev-vdW-DF2": 2.84, "RPBE": 2.86, "ωB97M-V": 2.9}, "agreement": "The 4 methods with dispersion agree on the sign, and span 0.21 eV, or 7% of r²SCAN+rVV10's value. RPBE, without dispersion, has the same sign as r²SCAN+rVV10."}, {"quantity": "energy for the atom to leave with its ligands", "definition": "[the surface with 4 CH₃ on its Hf atom and 4 F fewer] → [the surface without its Hf atom and 4 F] + Hf(CH₃)₄", "eV": {"r²SCAN+rVV10": 2.56, "HSE06-D3(BJ)": 2.27, "rev-vdW-DF2": 1.83, "RPBE": -0.62, "ωB97M-V": 2.67}, "agreement": "The 4 methods with dispersion agree on the sign, and span 0.84 eV, or 33% of r²SCAN+rVV10's value. RPBE, without dispersion, has the opposite sign to r²SCAN+rVV10."}, {"quantity": "energy for the atom to leave as its plain halide", "definition": "[the starting surface] → [the surface without its Hf atom and 4 F] + HfF₄", "eV": {"r²SCAN+rVV10": 3.19, "HSE06-D3(BJ)": 2.64, "rev-vdW-DF2": 2.25, "ωB97M-V": 3.29}}, {"quantity": "energy of the whole removal from this site", "definition": "[the starting surface] + 4 CH₄ → [the surface without its Hf atom and 4 F] + Hf(CH₃)₄ + 4 HF", "eV": {"r²SCAN+rVV10": 13.05, "HSE06-D3(BJ)": 11.99, "rev-vdW-DF2": 11.87, "RPBE": 9.78, "ωB97M-V": 12.87}, "agreement": "The 4 methods with dispersion agree on the sign, and span 1.18 eV, or 9% of r²SCAN+rVV10's value. RPBE, without dispersion, has the same sign as r²SCAN+rVV10."}, {"quantity": "energy to take up the last ligand from another reagent", "definition": "[the surface with 3 CH₃ on its Hf atom and 3 F fewer] + Al(CH₃)₃ → [the surface with 4 CH₃ on its Hf atom and 4 F fewer] + AlF(CH₃)₂", "eV": {"r²SCAN+rVV10": 0.81, "HSE06-D3(BJ)": 0.73, "rev-vdW-DF2": 0.73, "RPBE": 0.8, "ωB97M-V": 0.78}, "agreement": "The 4 methods with dispersion agree on the sign, and span 0.08 eV, or 10% of r²SCAN+rVV10's value. RPBE, without dispersion, has the same sign as r²SCAN+rVV10."}, {"quantity": "energy of the whole removal from this site by that reagent", "definition": "[the starting surface] + 4 Al(CH₃)₃ → [the surface without its Hf atom and 4 F] + Hf(CH₃)₄ + 4 AlF(CH₃)₂", "eV": {"r²SCAN+rVV10": 4.36, "HSE06-D3(BJ)": 3.83, "rev-vdW-DF2": 3.46, "ωB97M-V": 4.41}}], "notes": ["In the search for the surface with 3 CH₃ on its Hf atom and 3 F fewer, the learned potential met a form 0.82 eV below the given one, in which a ligand broke up or bonded to another atom than a metal's, and which DFT didn't calculate. That potential is unreliable where electrons pass to such a metal: it put a hydride on ZrF₄ 2.2 eV lower with its H moved to an F, which in r²SCAN+rVV10 is 2.7 eV higher.", "With 3 CH₃, a form with a ligand on a neighbouring atom may lie lower.", "With 3 CH₃, 1 of the surface's own F has gone to a new site, and that state's energy includes this, on which the methods can differ much.", "In the search for the surface with 4 CH₃ on its Hf atom and 4 F fewer, the learned potential met a form 1.16 eV below its own lowest, in which a ligand broke up or bonded to another atom than a metal's, and which DFT didn't calculate. That potential is unreliable where electrons pass to such a metal: it put a hydride on ZrF₄ 2.2 eV lower with its H moved to an F, which in r²SCAN+rVV10 is 2.7 eV higher.", "With 4 CH₃, a form with a ligand on a neighbouring atom may lie lower.", "With 4 CH₃, 1 of the surface's own F has gone to a new site, and that state's energy includes this, on which the methods can differ much.", "With 4 CH₃, a ligand is mainly bonded to a neighbouring Hf atom."], "states": {"about": "All of these are r²SCAN+rVV10's, unless a key names another method. An atom's number is its place in the cell, and a bonded neighbour is any atom within about 1.3 times the sum of the covalent radii. A slab's gap and edges are those of the whole thin slab at its k-points, surface states and underside included, so they aren't the material's own. Where a molecule has no bound empty level, its LUMO is a state of its box. The dipole is the whole cell's, and is positive where its positive end is on top. Numbers differ from state to state. Positions are those of the reacting atom, its ligands and their bonded neighbours, or of the atoms around a vacancy, with the vacuum along +z.", "each": [{"state": "the starting surface", "formula": "Hf₂₆O₂₆F₅₂", "other_starts_relaxed_by_dft_lie_higher_by_eV": [0.24], "bonded_neighbours_Å": {"Hf59": "F48 1.88, F13 2.02, F25 2.12, F28 2.12, F46 2.13, F42 2.18, O89 2.20"}, "bonds_that_tie_it_to_the_surface_Å": {"Hf59": [2.02, 2.12, 2.12, 2.13, 2.18, 2.2]}, "bader_charges_e": {"Hf59": 2.86}, "gap_eV": {"r²SCAN+rVV10": 4.99, "HSE06-D3(BJ)": 6.2}, "band_edges_from_the_vacuum_eV": {"r²SCAN+rVV10": {"highest_filled": -8.75, "lowest_empty": -3.75}, "HSE06-D3(BJ)": {"highest_filled": -9.54, "lowest_empty": -3.34}}, "dipole_e_Å": -0.16, "positions_Å": "F13 4.50 -0.51 15.27; F25 7.27 -3.07 15.65; F28 6.74 0.88 15.06; F42 4.94 -2.58 16.37; F46 8.11 -1.32 14.35; F48 6.92 -0.79 17.37; Hf59 6.40 -1.14 15.60; O89 5.67 -2.30 13.86"}, {"state": "the surface with 3 CH₃ on its Hf atom and 3 F fewer", "formula": "Hf₂₆C₃H₉O₂₆F₄₉", "other_starts_relaxed_by_dft_lie_higher_by_eV": [0.37, 0.37, 0.51, 0.96, 1.18, 1.39, 1.4], "bonded_neighbours_Å": {"Hf56": "F13 2.00, F27 2.07, O86 2.12, C106 2.19, C110 2.41, C102 2.47"}, "bonds_that_tie_it_to_the_surface_Å": {"Hf56": [2.0, 2.07, 2.12]}, "ligands'_bonds_to_metal_atoms_Å": ["CH₃: C102–Hf50 2.38, C102–Hf56 2.47", "CH₃: C106–Hf56 2.19", "CH₃: C110–Hf53 2.36, C110–Hf56 2.41"], "rise_from_its_starting_place_Å": -0.1, "bader_charges_e": {"Hf56": 2.58, "C102": -0.62, "C106": -0.53, "C110": -0.7, "sum over the ligands": -1.64}, "gap_eV": {"r²SCAN+rVV10": 4.09, "HSE06-D3(BJ)": 5.1}, "dipole_e_Å": 0.2}, {"state": "the surface with 4 CH₃ on its Hf atom and 4 F fewer", "formula": "Hf₂₆C₄H₁₂O₂₆F₄₈", "other_starts_relaxed_by_dft_lie_higher_by_eV": [0.01, 0.18, 0.95, 0.95, 0.95], "bonded_neighbours_Å": {"Hf55": "F12 2.10, O85 2.15, C113 2.19, C101 2.20, C109 2.48, C105 2.72"}, "bonds_that_tie_it_to_the_surface_Å": {"Hf55": [2.1, 2.15]}, "ligands'_bonds_to_metal_atoms_Å": ["CH₃: C101–Hf55 2.20", "CH₃: C105–Hf52 2.28, C105–Hf55 2.72", "CH₃: C109–Hf49 2.30, C109–Hf55 2.48", "CH₃: C113–Hf55 2.19"], "rise_from_its_starting_place_Å": 0.11, "bader_charges_e": {"Hf55": 2.44, "C101": -0.52, "C105": -0.63, "C109": -0.66, "C113": -0.53, "sum over the ligands": -2.14}, "gap_eV": {"r²SCAN+rVV10": 3.6, "HSE06-D3(BJ)": 4.52}, "band_edges_from_the_vacuum_eV": {"r²SCAN+rVV10": {"highest_filled": -7.04, "lowest_empty": -3.43}, "HSE06-D3(BJ)": {"highest_filled": -7.63, "lowest_empty": -3.1}}, "dipole_e_Å": 0.2, "positions_Å": "F12 6.83 0.97 15.02; Hf49 3.69 -2.69 14.73; Hf52 7.60 -3.18 13.49; Hf55 6.23 -0.91 15.71; O85 5.76 -2.24 14.08; C101 4.57 0.29 16.51; H102 5.07 1.21 16.85; H103 3.78 0.61 15.83; H104 4.09 -0.17 17.37; C105 8.68 -1.64 14.78; H106 9.20 -2.14 15.60; H107 9.36 -1.63 13.90; H108 8.63 -0.57 15.02; C109 4.86 -2.73 16.71; H110 5.06 -3.80 16.53; H111 5.64 -2.45 17.43; H112 3.94 -2.65 17.30; C113 7.50 -1.03 17.49; H114 8.00 -1.98 17.72; H115 8.29 -0.28 17.41; H116 6.90 -0.76 18.37"}, {"state": "CH₄", "formula": "CH₄", "bonded_neighbours_Å": {"H1": "C2 1.09"}, "bader_charges_e": {"H1": -0.01, "C2": 0.02}}, {"state": "HF", "formula": "HF", "bonded_neighbours_Å": {"H1": "F2 0.92"}, "bader_charges_e": {"H1": 0.72, "F2": -0.72}}, {"state": "the surface without its Hf atom and 4 F", "formula": "Hf₂₅O₂₆F₄₈", "other_starts_relaxed_by_dft_lie_higher_by_eV": [0.02, 0.18, 0.25, 0.31], "bonded_neighbours_Å": {"O84": "Hf52 2.00, Hf49 2.10, Hf50 2.25", "F23": "Hf49 1.91", "Hf52": "F45 1.90, F11 2.25, O84 2.00, O91 2.01, O81 2.18, O86 2.30", "F26": "Hf61 1.88", "Hf49": "F23 1.91, F5 2.12, O99 2.01, O85 2.07, O84 2.10, O98 2.19", "Hf61": "F26 1.88, F47 2.04, F34 2.06, F6 2.07, F33 2.09, F9 2.13, F17 2.20", "F44": "Hf70 1.89", "Hf54": "O81 2.01, O96 2.01, O99 2.02, O94 2.08, F24 2.04, F36 2.16"}, "gap_eV": {"r²SCAN+rVV10": 5.14, "HSE06-D3(BJ)": 6.32}, "dipole_e_Å": -0.27, "positions_Å": "F23 4.69 -2.60 16.43; F26 7.35 1.70 15.04; F44 -0.54 -2.48 16.90; Hf49 3.75 -2.59 14.77; Hf52 7.45 -3.10 13.52; Hf54 4.78 -5.40 12.50; Hf61 6.44 1.83 13.40; O84 5.61 -2.37 13.82"}, {"state": "Hf(CH₃)₄", "formula": "HfC₄H₁₂", "bonded_neighbours_Å": {"Hf1": "C10 2.19, C6 2.19, C14 2.19, C2 2.19"}, "bader_charges_e": {"Hf1": 2.28, "C2": -0.54, "C6": -0.54, "C10": -0.54, "C14": -0.54}, "homo_lumo_gap_eV": {"r²SCAN+rVV10": 5.08, "HSE06-D3(BJ)": 6.06}, "positions_Å": "Hf1 8.28 8.61 8.86; C2 7.05 6.81 9.03; H3 7.47 6.09 9.75; H4 6.03 7.04 9.38; H5 6.95 6.29 8.08; C6 7.37 9.99 7.41; H7 7.28 9.53 6.42; H8 6.37 10.30 7.72; H9 7.97 10.90 7.30; C10 8.41 9.60 10.82; H11 7.42 9.87 11.20; H12 8.87 8.95 11.57; H13 9.00 10.52 10.77; C14 10.29 8.07 8.19; H15 10.29 7.67 7.17; H16 10.97 8.93 8.20; H17 10.75 7.30 8.83"}, {"state": "HfF₄", "formula": "HfF₄", "bonded_neighbours_Å": {"Hf1": "F5 1.89, F2 1.89, F4 1.89, F3 1.89"}, "bader_charges_e": {"Hf1": 2.78, "F5": -0.69}}, {"state": "Al(CH₃)₃", "formula": "AlC₃H₉", "bonded_neighbours_Å": {"Al1": "C2 1.95, C10 1.95, C6 1.95"}, "bader_charges_e": {"Al1": 2.35, "C10": -0.75}}, {"state": "AlF(CH₃)₂", "formula": "AlC₂H₆F", "bonded_neighbours_Å": {"Al1": "F2 1.66, C3 1.94, C7 1.94"}, "bader_charges_e": {"Al1": 2.41, "F2": -0.89, "C7": -0.77}}]}, "run_times": ["r²SCAN+rVV10 relaxation in our DFT code, with the learned potential PET-MAD choosing the steps, 29 runs (99 to 116 atoms): 48 to 498 s each on 16 vCPUs (AMD EPYC, AMD EPYC 9755, Intel Xeon, Intel Xeon 6975P-C).", "r²SCAN+rVV10 single point in our DFT code, with a search for lower electronic states, 29 runs (99 to 116 atoms): 113 to 407 s each on 16 vCPUs (AMD EPYC, AMD EPYC 9755, Intel Xeon).", "search for low forms with the learned potential PET-MAD and D3(BJ), 11 runs (99 to 116 atoms): 1,295 to 4,129 s each on 16 vCPUs (AMD EPYC, Intel Xeon).", "search for low forms with the learned potential PET-MAD and D3(BJ) (104 atoms): 1,740 s on 32 vCPUs (AMD EPYC).", "rev-vdW-DF2 single point in our DFT code, with a search for lower electronic states, 5 runs (99 to 116 atoms): 53 to 209 s each on 16 vCPUs (AMD EPYC, AMD EPYC 9755, Intel Xeon).", "RPBE single point in our DFT code, with a search for lower electronic states, 5 runs (99 to 116 atoms): 50 to 140 s each on 16 vCPUs (AMD EPYC, AMD EPYC 9755, Intel Xeon).", "HSE06-D3(BJ) single point in our DFT code, with a search for lower electronic states, 2 runs (104 to 113 atoms): 24 to 29 s each on one H100.", "ωB97M-V single point in our DFT code, with a search for lower electronic states, 2 runs (104 to 113 atoms): 55 to 64 s each on one H100.", "HSE06-D3(BJ) single point in our DFT code, with a search for lower electronic states, 3 runs (99 to 116 atoms): 599 to 848 s each on 16 vCPUs (AMD EPYC, Intel Xeon).", "a run of our DFT code that needed more memory (116 atoms): 573 s on 16 vCPUs (AMD EPYC).", "ωB97M-V single point in our DFT code, with a search for lower electronic states (116 atoms): 3,712 s on 32 vCPUs (Intel Xeon).", "search for a molecule's low forms with the learned potential OrbMol-v2, 6 runs (2 to 17 atoms): 12 to 46 s each on 8 vCPUs (AMD EPYC, Intel Xeon).", "r²SCAN+rVV10 relaxation of a molecule in our DFT code, with the learned potential OrbMol-v2 choosing the steps, 6 runs (2 to 17 atoms): 12 to 28 s each on 16 vCPUs (AMD EPYC).", "r²SCAN+rVV10 single point of a molecule in our DFT code, with a search for lower electronic states, 6 runs (2 to 17 atoms): 32 to 92 s each on 8 vCPUs (AMD EPYC).", "rev-vdW-DF2 single point of a molecule in our DFT code, with a search for lower electronic states, 6 runs (2 to 17 atoms): 18 to 53 s each on 8 vCPUs (AMD EPYC).", "RPBE single point of a molecule in our DFT code, with a search for lower electronic states, 6 runs (2 to 17 atoms): 9 to 34 s each on 8 vCPUs (AMD EPYC).", "HSE06-D3(BJ) single point of a molecule in our DFT code, with a search for lower electronic states, 4 runs (2 to 13 atoms): 19 to 41 s each on 8 vCPUs (AMD EPYC).", "ωB97M-V single point of a molecule in our DFT code, with a search for lower electronic states, 2 runs (2 to 5 atoms): 66 to 72 s each on 8 vCPUs (AMD EPYC).", "ωB97M-V single point in our DFT code, with a search for lower electronic states, 2 runs (99 atoms): 1,665 to 1,842 s each on 16 vCPUs (AMD EPYC).", "HSE06-D3(BJ) single point of a molecule in our DFT code, with a search for lower electronic states (17 atoms): 12 s on one H100.", "ωB97M-V single point of a molecule in our DFT code, with a search for lower electronic states, 3 runs (10 to 17 atoms): 19 to 21 s each on one H200.", "HSE06-D3(BJ) single point of a molecule in our DFT code, with a search for lower electronic states (5 atoms): 11 s on one H200.", "ωB97M-V single point of a molecule in our DFT code, with a search for lower electronic states (5 atoms): 17 s on one H100.", "a run of our DFT code that needed more memory, 2 runs (10 to 13 atoms): 31 to 49 s each on 8 vCPUs (AMD EPYC)."]}